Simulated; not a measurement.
{"formula": "TlU3O9", "space_group": "Cmmm", "property": "refractive index and optical absorption", "method": {"name": "r²SCAN+U by independent particles, moved to HSE06's gap, without excitons, local fields, phonons or spin–orbit coupling", "program": "dft", "known_error": "We have no test on magnets, and in our tests on 54 other crystals with direct gaps over 1.2 eV, it missed the refractive index measured below the gap by 3% on average."}, "notes": ["In a magnet one shift for all transitions is crude, and those within an ion's own shell, which colour many such crystals, are missing. With Tl and uranium, spin–orbit coupling could lower the edge by anything from almost nothing to about 1.2 eV, and no value from this spectrum is corrected for that. If p, d or f levels of Tl and uranium form a band edge, spin–orbit coupling mixes them, which can brighten a weak or forbidden transition, though not one that parity forbids, and can shrink the spread between polarisations. r²SCAN+U misplaces the f levels of uranium, so the transitions from or to them are unreliable.", "Spin–orbit coupling, which is left out, splits a partly filled f shell, and may change the gap and this spectrum markedly.", "The onsets share the error of HSE06's gap. We have no test on such magnets, and in our tests on four magnetic dioxides of actinides HSE06 missed the measured gap by 0.3 eV on average.", "The remaining notes are on the crystal's structure and ground state.", "The ground state's moments on uranium are the spins alone, without the orbital moments that spin–orbit coupling brings. The real moments on uranium, and their order, may be quite different, or they may vanish.", "In our tests on UO₂, CeO₂ and CeF₃, the gap in r²SCAN+U was about 1 to 3 eV too narrow (against the measured gaps in Chen and Kaltsoyannis, J. Phys. Chem. C 126, 11426, 2022; Lukens et al., Chemical Science, 2023; and Itoh et al., Journal of Luminescence, 2009).", "With spin–orbit coupling a gap in r²SCAN+U is usually too narrow, so it needn't be nearer the real one than the gap without.", "r²SCAN+U can choose the wrong magnetic order, or give one to a crystal that really has none.", "With a U, an order of the f orbitals can distort a crystal far more than it really does."], "values": {"refractive_index_at_long_wavelengths": 2.12, "electronic_permittivity": 4.5, "refractive_index_at_589_nm": 2.2, "refractive_index_at_589_nm_by_polarisation": {"along a": 2.18, "along b": 2.18, "along c": 2.23}, "birefringence_at_long_wavelengths": 0.05, "birefringence_at_589_nm": 0.057, "abbe_number": 19, "onset_of_direct_absorption_at_1_per_μm_eV": 4.09, "onset_above_band_gap_eV": 1.29, "onset_of_direct_absorption_at_10_per_μm_eV": 4.23, "direct_absorption_at_589_nm_per_μm": 0, "efficiency_of_an_ideal_solar_cell_0.5_μm_thick_by_direct_absorption_percent": 1.2}, "structure": {"cell": {"a": 8.106, "b": 13.835, "c": 4.167}, "sites": [["Tl", "2a", 0, 0, 0], ["U", "2c", 0.5, 0, 0.5], ["U", "4f", 0.25, 0.25, 0.5], ["O", "2b", 0.5, 0, 0], ["O", "4e", 0.25, 0.25, 0], ["O", "4j", 0, 0.2102, 0.5], ["O", "8q", 0.1981, 0.3937, 0.5]], "relaxed_in": "r²SCAN+U (U = 1 eV on uranium)", "starting_structure": "a calculated one from the Alexandria database"}, "ground_state": {"method": "r²SCAN+U", "program": "dft", "energy_above_hull_meV_per_atom": 36, "magnetic_order": "antiferromagnetic"}, "notes_on_the_results": {"notes": ["Every transition is moved up by 1.37 eV, which makes the least direct gap 2.80 eV, as in HSE06. That is also its band gap.", "The transition across r²SCAN+U's least direct gap is forbidden or nearly so: its Kane energy 2|p|²/m is under 0.01 eV. No transition at that point up to 3.0 eV higher has a mean Kane energy of 1 eV.", "Direct absorption that is under 1 per μm, but can still matter in a thick piece, begins at the least direct gap of 2.80 eV.", "Some polarisation reaches 1 per μm at 2.85 eV, and each has done so by 4.11 eV. But they don't all reach it at once until 4.26 eV. By axis, it is first reached at 4.10 eV along a, 2.85 eV along b and 4.07 eV along c.", "Up to 10 eV, the mean ε₂, smoothed by 0.1 eV, has peaks of 4.5 at 4.8 eV, 6.6 at 7.2 eV and 5.9 at 8.3 eV.", "Sunlight (AM1.5G) offers 3.1 mA/cm² above the band gap of 2.80 eV, of which a film 500 nm thick on a mirror, with no reflection at its front, absorbs 0.5. With only the radiative loss of a perfect absorber with that gap, a film's efficiency would be 1.2%.", "The remaining notes are on the crystal's structure and ground state.", "The crystal's relaxation began in space group P6/mmm with 13 atoms in the primitive cell, and didn't keep that symmetry."]}, "run_times": {"this_property": ["HSE06 single point with band energies (26 atoms, 3×3×3 k-mesh, bands at 5 k-points, spin-polarised): 11 min on 16 vCPUs (Intel Xeon).", "HSE06 single point with band energies (26 atoms, 3×3×3 k-mesh, bands at 5 k-points, spin-polarised): 4.8 min on 32 vCPUs (Intel Xeon).", "PBEsol+U single point, 2 runs (26 atoms, 8 k-points, spin-polarised): 36 to 72 s each on 4 vCPUs (Intel Xeon).", "PBEsol+U search for the lowest filling of the orbitals (26 atoms, 8 k-points, spin-polarised, light settings): 4.2 min on 4 vCPUs (Intel Xeon).", "r²SCAN+U single point with independent-particle optics, 2 runs (26 atoms, 90 k-points, spin-polarised): 53 s (1 k-point for the optics, 108 empty bands) and 23 min (165 empty bands, k·p interpolation between the k-points) on 16 vCPUs (AMD EPYC).", "Together these used 12 vCPU-hours."]}}